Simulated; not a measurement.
{"series": "Core levels after adsorption of the C2 hydrocarbons on bare TiN(100)", "what_changes": "the order of the C–C bond", "about": "These values are gathered from the members' own records, and the series may have further members that aren't given here. A pair of members is compared in the methods that have both. The methods disagree on it if two put it in opposite orders, each by more than any stated margin, and it's otherwise too close to tell if one is within that margin. Signs are counted likewise. A percentage is null where the mean size is within the margin. Agreement between methods doesn't show that they're right.", "quantities": [{"quantity": "C 1s binding energy from the Fermi level, in eV", "methods_and_checks": ["Plane-wave PAW DFT in VASP 6.6.1, as the difference of total energies with and without a core hole, corrected on a surface for the hole's periodic images. Each functional takes the same structure, which r²SCAN+rVV10 in our DFT code relaxed, mostly from a learned potential's proposal. Each element's binding energies are tied to one measured line, so the functionals' agreement on their size shows little, and it's their changes between members that test them. The runs have a frozen core, and on our test molecules r²SCAN's 2p shifts of Al, Si, P and S were on average 6 to 7% larger than all-electron PySCF's, by up to 0.6 eV, and some metals' were off by as large a share or more. A small shift whose initial- and final-state parts nearly cancel can be off by a larger one. A member with unlike atoms of an element gives the sort that its note names. Unless the quantity names an element, that atom can be of another element from one member to the next, as the one that binds comes first. Outside metals each face has its own zero, its vacuum level, so a change of binding energy between faces includes that of their potentials, and spectra wouldn't show it as it stands. Members can differ in their site and coverage, and their own records have the known errors."], "members": [{"member": "C2H4", "note": "1s of C in C2H4, bonded to 2 H and C, and to Ti of the surface; its sort is unchecked against measurements", "r²SCAN": 284.68, "RPBE": 284.59, "PBEsol": 284.66}, {"member": "C2H2", "note": "1s of C in C2H2, bonded to H and C, and to Ti of the surface; its sort is unchecked against measurements", "r²SCAN": 282.36, "RPBE": 282.35, "PBEsol": 282.48}], "agreement": {"margin": 0.1, "all methods": {"on_each_member's_sign": {"agree": 2, "disagree": 0}, "on_each_pair's_order": {"agree": 1, "disagree": 0}}, "RPBE against r²SCAN": {"on_each_member's_sign": {"agree": 2, "disagree": 0}, "on_each_pair's_order": {"agree": 1, "disagree": 0}, "mean_difference": -0.05, "mean_absolute_difference_as_percent_of_the_mean_size": 0.0, "mean_absolute_difference_in_changes_between_members_as_percent_of_their_mean_size": 3.4}, "PBEsol against r²SCAN": {"on_each_member's_sign": {"agree": 2, "disagree": 0}, "on_each_pair's_order": {"agree": 1, "disagree": 0}, "mean_difference": 0.05, "mean_absolute_difference_as_percent_of_the_mean_size": 0.0, "mean_absolute_difference_in_changes_between_members_as_percent_of_their_mean_size": 6.0}}}, {"quantity": "shift of the named atom's line from the free molecule's, in eV", "methods_and_checks": ["Plane-wave PAW DFT in VASP 6.6.1, as the difference of total energies with and without a core hole, corrected on a surface for the hole's periodic images. Each functional takes the same structure, which r²SCAN+rVV10 in our DFT code relaxed, mostly from a learned potential's proposal. Each element's binding energies are tied to one measured line, so the functionals' agreement on their size shows little, and it's their changes between members that test them. The runs have a frozen core, and on our test molecules r²SCAN's 2p shifts of Al, Si, P and S were on average 6 to 7% larger than all-electron PySCF's, by up to 0.6 eV, and some metals' were off by as large a share or more. A small shift whose initial- and final-state parts nearly cancel can be off by a larger one. A member with unlike atoms of an element gives the sort that its note names. Unless the quantity names an element, that atom can be of another element from one member to the next, as the one that binds comes first. Outside metals each face has its own zero, its vacuum level, so a change of binding energy between faces includes that of their potentials, and spectra wouldn't show it as it stands. Members can differ in their site and coverage, and their own records have the known errors."], "members": [{"member": "C2H4", "note": "1s of C in C2H4, bonded to 2 H and C, and to Ti of the surface; counted from free C2H4's C bonded to 2 H and C; its sort is unchecked against measurements", "r²SCAN": -3.45, "RPBE": -3.59, "PBEsol": -3.37}, {"member": "C2H2", "note": "1s of C in C2H2, bonded to H and C, and to Ti of the surface; counted from free C2H2's C bonded to H and C; its sort is unchecked against measurements", "r²SCAN": -6.29, "RPBE": -6.32, "PBEsol": -6.08}], "agreement": {"margin": 0.1, "all methods": {"on_each_member's_sign": {"agree": 2, "disagree": 0}, "on_each_pair's_order": {"agree": 1, "disagree": 0}}, "RPBE against r²SCAN": {"on_each_member's_sign": {"agree": 2, "disagree": 0}, "on_each_pair's_order": {"agree": 1, "disagree": 0}, "mean_difference": -0.085, "mean_absolute_difference_as_percent_of_the_mean_size": 1.7, "mean_absolute_difference_in_changes_between_members_as_percent_of_their_mean_size": 3.9}, "PBEsol against r²SCAN": {"on_each_member's_sign": {"agree": 2, "disagree": 0}, "on_each_pair's_order": {"agree": 1, "disagree": 0}, "mean_difference": 0.145, "mean_absolute_difference_as_percent_of_the_mean_size": 3.0, "mean_absolute_difference_in_changes_between_members_as_percent_of_their_mean_size": 4.6}}}, {"quantity": "shift from the substrate's own line, of a surface atom that the species has changed, in eV", "methods_and_checks": ["Plane-wave PAW DFT in VASP 6.6.1, as the difference of total energies with and without a core hole, corrected on a surface for the hole's periodic images. Each functional takes the same structure, which r²SCAN+rVV10 in our DFT code relaxed, mostly from a learned potential's proposal. Each element's binding energies are tied to one measured line, so the functionals' agreement on their size shows little, and it's their changes between members that test them. The runs have a frozen core, and on our test molecules r²SCAN's 2p shifts of Al, Si, P and S were on average 6 to 7% larger than all-electron PySCF's, by up to 0.6 eV, and some metals' were off by as large a share or more. A small shift whose initial- and final-state parts nearly cancel can be off by a larger one. A member with unlike atoms of an element gives the sort that its note names. Unless the quantity names an element, that atom can be of another element from one member to the next, as the one that binds comes first. Outside metals each face has its own zero, its vacuum level, so a change of binding energy between faces includes that of their potentials, and spectra wouldn't show it as it stands. Members can differ in their site and coverage, and their own records have the known errors."], "members": [{"member": "C2H4", "note": "2p3/2 of surface Ti bonded to 5 N, and to 2 C of the species; its sort is unchecked against measurements", "r²SCAN": 0.06, "RPBE": 0.05, "PBEsol": 0.05}, {"member": "C2H2", "note": "2p3/2 of surface Ti bonded to 5 N, and to C of the species; its sort is unchecked against measurements", "r²SCAN": 0.29, "RPBE": 0.19, "PBEsol": 0.15}], "agreement": {"margin": 0.1, "all methods": {"on_each_member's_sign": {"agree": 1, "disagree": 0, "too_close_to_tell": 1}, "on_each_pair's_order": {"agree": 0, "disagree": 0, "too_close_to_tell": 1}}, "RPBE against r²SCAN": {"on_each_member's_sign": {"agree": 1, "disagree": 0, "too_close_to_tell": 1}, "on_each_pair's_order": {"agree": 1, "disagree": 0}, "mean_difference": -0.055, "mean_absolute_difference_as_percent_of_the_mean_size": 31.4, "mean_absolute_difference_in_changes_between_members_as_percent_of_their_mean_size": 39.1}, "PBEsol against r²SCAN": {"on_each_member's_sign": {"agree": 1, "disagree": 0, "too_close_to_tell": 1}, "on_each_pair's_order": {"agree": 0, "disagree": 0, "too_close_to_tell": 1}, "mean_difference": -0.075, "mean_absolute_difference_as_percent_of_the_mean_size": 42.9, "mean_absolute_difference_in_changes_between_members_as_percent_of_their_mean_size": 56.5}}}]}